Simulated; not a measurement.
{"material": "amorphous SiO₂/largely crystalline HfO₂ with an oxide layer of 75% Gd and 25% Ca", "family": "dipole layers between amorphous silica and largely crystalline hafnia", "design": {"dopant": "Gd", "codopant": "Ca", "share": 25}, "added_cations_1e14_per_cm2": {"Ca": 1.81, "Gd": 5.44}, "method": "Learned potentials made this structure. NEP89 quenched the two films, and PET-MAD relaxed them, and then, with every mass set to 25 u, melted the middle of the stack at 5000 K, held it at 3200 K for 4.5 ps, cooled it to 1400 K in 9 ps and then to 100 K, and relaxed it. r²SCAN in VASP at 420 eV (PAW, Γ point, dipole correction) then relaxed it for up to 12 steps, towards 0.12 eV/Å. Atoms tagged 0 stayed where the potentials put them, and those tagged 2 moved as one body. A threshold shift is the vacuum step of a blank, which is the same stack with a layer of HfO₂, less this stack's. The learned potential is poor for open 4f shells, so it melted Y in place of Gd, and only the DFT relaxation tells the two apart. There Gd is trivalent, with its 4f electrons held in the core, so their levels are left out of the gap. Our DFT code has no PAW file of Eu, Gd or Yb with 4f in the core, so VASP calculated these cells. The undoped ones are our DFT code's.", "check_against_measurements": "This method missed its check: for six elements, differences between mean shifts were 0.32 V off, where 0.25 was allowed and predicting no change gives 0.44. That supports a large change's direction, and not its size. The other quantities are unchecked. No measured shift was compared for Ca. Measured with Gd alone, in other stacks: about −0.35 V from a cap of unknown dose, though +0.11 V without the gate's silicon overlayer (Caraveo-Frescas et al., Applied Physics Letters, 2012).", "limits": "There is no silicon channel, gate metal or fixed charge, and the layer was put at the interface by hand. The potentials have no explicit long-range electrostatics. PET-MAD's energies favour large dipoles more than r²SCAN's do, so it probably exaggerates differences between layers. The slab's free faces can set its gap. The melt's height is fixed by an assumed volume for each oxide, which the added thickness mostly repeats.", "note": "This is one small glass. Its step scatters from glass to glass by 0.6 to 1.2 V, depending on the layer, so only the mean of many is a prediction. A state's shares are of its weight inside VASP's PAW spheres, and another division would give other shares.", "zero_of_the_shifts": "The blank only adds HfO₂ to HfO₂, which should shift nothing, yet its vacuum step lies 0.26 ± 0.05 V from that of the stack with no layer, for an unknown cause. So the zero of these shifts is unsure by about that much, and those from the blank were mostly more negative than the measured ones.", "threshold_shift_of_all_cells_V": {"mean": -0.67, "standard_error": 0.079, "cells": 127, "mean_from_the_stack_with_no_layer": -0.409}, "r2SCAN": {"vacuum_step_hafnia_less_silica_eV": -0.911, "slab_gap_eV": 4.097, "highest_filled_state_shares": {"O": 0.92, "Si": 0.0, "Hf": 0.08, "Gd": 0.01, "Ca": 0.0}, "lowest_empty_state_shares": {"O": 0.29, "Si": 0.03, "Hf": 0.11, "Gd": 0.5, "Ca": 0.06}, "threshold_shift_V": -0.633, "largest_force_left_eV_per_angstrom": 0.331, "dopants": {"Ca": {"effective_coordination_number": 4.24, "oxygen_bond_angstrom": 2.317, "share_of_its_oxygens_on_Si": 0.5, "share_of_its_oxygens_on_Hf": 0.6}, "Gd": {"effective_coordination_number": 5.16, "oxygen_bond_angstrom": 2.284, "share_of_its_oxygens_on_Si": 0.43, "share_of_its_oxygens_on_Hf": 0.57}}, "Si_O_Si_bridges": 42, "oxygens_on_one_Si": 12, "O_O_bonds": 0}, "structure_from_the_learned_potentials": {"cell_angstrom": [10.5, 10.5, 29.0], "elements": "O Si Si Si O O O Si O O O O O O O Si O O Si Si O O Si O O Si O O Si O Si O Si O Si O O O Si O O O O O Si Si O O O Si O O O O Si O O Si O O O O O Si O Si O Si Si Si O O O O O Hf O Hf O O Hf Hf Hf Hf Hf O O O Hf O O O O Hf O Hf O O O O O O O O O O O O O Hf O Hf Hf O Hf Hf O O O O Hf Hf O O O Hf O O Hf O Hf Hf Hf O O O Hf O O O O Hf O O Gd O O O O Gd Gd O Ca O O Gd O Gd O Ca Gd O O", "tags": "1110101001101010110001001000111010000111111011110110101010000101001110101111211111112121212222212212122212221221222111112111222111222211221221211111111111111111111", "positions_angstrom": [[8.991, 9.438, 12.828], [7.396, 9.286, 10.317], [3.306, 7.372, 10.463], [6.634, 8.382, 7.384], [4.708, 6.815, 9.796], [3.826, 2.789, 8.699], [8.573, 10.434, 10.237], [9.465, 2.589, 8.152], [0.504, 2.255, 7.688], [9.785, 7.0, 12.959], [2.127, 7.687, 9.368], [0.215, 10.23, 7.646], [6.185, 9.612, 11.366], [9.564, 5.928, 5.965], [3.607, 2.508, 11.608], [0.152, 10.073, 6.01], [1.985, 3.925, 10.127], [6.518, 3.312, 15.293], [8.408, 1.641, 5.715], [4.251, 2.934, 7.16], [5.741, 6.997, 7.386], [3.724, 8.648, 11.386], [5.97, 5.375, 7.307], [7.142, 5.053, 6.243], [5.457, 7.473, 12.98], [5.689, 0.572, 5.977], [8.088, 7.968, 6.841], [10.138, 7.206, 8.275], [9.8, 0.989, 10.504], [1.06, 4.543, 12.565], [5.619, 5.466, 10.001], [8.391, 1.663, 7.35], [3.458, 3.294, 10.18], [6.766, 9.087, 8.826], [2.854, 0.858, 6.023], [1.548, 0.157, 5.351], [4.211, 0.313, 5.307], [0.817, 0.744, 9.861], [0.526, 7.337, 9.625], [4.893, 5.881, 16.452], [6.556, 5.653, 11.296], [8.085, 7.941, 10.928], [4.58, 4.379, 10.453], [4.683, 4.481, 6.86], [9.388, 8.126, 11.92], [5.024, 8.97, 12.337], [4.757, 9.988, 13.565], [9.306, 2.356, 9.752], [3.076, 2.492, 6.098], [5.874, 5.897, 12.766], [0.339, 5.866, 10.287], [6.43, 4.784, 8.743], [0.062, 8.399, 10.783], [9.149, 4.119, 7.756], [7.152, 3.584, 16.747], [2.651, 0.53, 7.633], [2.663, 6.222, 11.411], [9.586, 7.378, 6.742], [9.504, 0.503, 5.317], [8.792, 3.213, 5.316], [6.974, 1.133, 5.127], [3.798, 2.642, 14.227], [6.045, 9.573, 6.472], [4.482, 3.192, 12.848], [5.433, 1.809, 7.014], [8.686, 4.574, 6.262], [9.97, 1.248, 12.105], [9.486, 0.365, 13.436], [1.473, 5.095, 11.15], [1.196, 0.878, 8.267], [5.995, 2.586, 12.783], [10.424, 8.464, 5.844], [8.229, 2.502, 20.137], [8.532, 7.708, 16.401], [1.579, 2.588, 20.22], [8.558, 6.647, 18.198], [10.167, 1.199, 22.058], [3.117, 4.0, 19.777], [4.932, 10.264, 19.816], [8.321, 5.06, 19.67], [4.857, 1.207, 18.328], [10.193, 4.12, 19.771], [10.277, 9.076, 19.771], [6.654, 9.149, 19.687], [6.667, 4.978, 23.447], [1.373, 5.137, 19.804], [4.918, 8.93, 23.811], [5.026, 5.152, 19.748], [4.918, 7.562, 22.341], [4.98, 2.544, 20.194], [3.162, 3.727, 21.861], [6.666, 6.445, 22.052], [10.17, 3.727, 21.864], [10.166, 4.976, 23.45], [3.164, 1.198, 22.055], [8.577, 1.176, 18.609], [4.914, 3.68, 23.811], [1.419, 8.926, 23.813], [6.786, 0.294, 18.181], [10.166, 6.446, 22.056], [3.035, 7.754, 18.158], [1.418, 3.679, 23.823], [1.416, 0.869, 23.873], [8.416, 0.873, 23.872], [8.482, 10.218, 19.998], [8.413, 6.124, 23.87], [6.674, 3.725, 21.863], [4.918, 0.871, 23.865], [3.139, 5.202, 18.091], [4.917, 2.312, 22.34], [6.674, 8.975, 21.858], [1.551, 1.329, 18.49], [1.416, 7.561, 22.338], [1.415, 6.123, 23.87], [8.417, 7.563, 22.339], [1.456, 6.323, 17.574], [7.54, 5.129, 17.041], [3.118, 0.047, 18.139], [10.402, 7.744, 18.208], [1.437, 7.901, 20.305], [10.166, 10.223, 23.444], [3.092, 9.126, 19.723], [4.718, 1.195, 16.294], [6.555, 7.617, 18.211], [3.168, 6.447, 22.056], [6.669, 10.226, 23.443], [10.169, 8.975, 21.857], [10.291, 2.543, 18.525], [6.599, 3.914, 19.835], [8.465, 7.736, 20.047], [1.416, 2.314, 22.347], [8.418, 2.316, 22.345], [3.166, 10.222, 23.442], [8.422, 3.681, 23.822], [8.218, 1.209, 14.051], [1.106, 7.368, 15.853], [3.165, 4.975, 23.447], [6.67, 1.197, 22.053], [10.151, 10.46, 17.967], [4.918, 6.123, 23.873], [8.42, 8.929, 23.814], [4.701, 6.613, 18.341], [3.166, 8.974, 21.856], [4.853, 7.822, 20.175], [3.757, 3.945, 16.262], [7.062, 5.554, 13.771], [0.141, 0.035, 14.528], [10.179, 5.207, 17.839], [1.363, 10.371, 19.93], [0.527, 5.792, 14.201], [10.203, 8.964, 16.199], [3.253, 2.662, 18.23], [6.696, 6.812, 15.571], [8.35, 2.5, 16.927], [9.587, 4.235, 14.665], [10.453, 3.35, 16.41], [6.075, 3.145, 17.931], [5.951, 1.158, 14.526], [4.624, 4.846, 13.032], [2.655, 0.748, 14.977], [7.965, 3.556, 13.505], [1.453, 1.79, 16.478], [1.687, 4.789, 16.011]]}, "structure_after_r2SCAN": {"cell_angstrom": [10.5, 10.5, 29.0], "elements": "O Si Si Si O O O Si O O O O O O O Si O O Si Si O O Si O O Si O O Si O Si O Si O Si O O O Si O O O O O Si Si O O O Si O O O O Si O O Si O O O O O Si O Si O Si Si Si O O O O O Hf O Hf O O Hf Hf Hf Hf Hf O O O Hf O O O O Hf O Hf O O O O O O O O O O O O O Hf O Hf Hf O Hf Hf O O O O Hf Hf O O O Hf O O Hf O Hf Hf Hf O O O Hf O O O O Hf O O Gd O O O O Gd Gd O Ca O O Gd O Gd O Ca Gd O O", "tags": "1110101001101010110001001000111010000111111011110110101010000101001110101111211111112121212222212212122212221221222111112111222111222211221221211111111111111111111", "positions_angstrom": [[9.086, 9.323, 12.792], [7.436, 9.204, 10.319], [3.308, 7.249, 10.5], [6.634, 8.382, 7.384], [4.727, 6.756, 9.832], [3.826, 2.789, 8.699], [8.592, 10.379, 10.251], [9.465, 2.589, 8.152], [0.504, 2.255, 7.688], [9.884, 6.883, 12.95], [2.171, 7.568, 9.362], [0.215, 10.23, 7.646], [6.23, 9.451, 11.402], [9.564, 5.928, 5.965], [3.761, 2.365, 11.568], [0.152, 10.073, 6.01], [2.003, 3.776, 10.168], [6.842, 3.021, 15.248], [8.408, 1.641, 5.715], [4.251, 2.934, 7.16], [5.741, 6.997, 7.386], [3.734, 8.496, 11.454], [5.97, 5.375, 7.307], [7.142, 5.053, 6.243], [5.541, 7.275, 12.97], [5.689, 0.572, 5.977], [8.088, 7.968, 6.841], [10.138, 7.206, 8.275], [9.824, 0.933, 10.489], [0.91, 4.377, 12.49], [5.638, 5.412, 10.024], [8.391, 1.663, 7.35], [3.502, 3.218, 10.202], [6.766, 9.087, 8.826], [2.854, 0.858, 6.023], [1.548, 0.157, 5.351], [4.211, 0.313, 5.307], [0.841, 0.705, 9.852], [0.565, 7.249, 9.599], [5.296, 5.43, 16.463], [6.628, 5.538, 11.273], [8.165, 7.852, 10.885], [4.574, 4.348, 10.471], [4.683, 4.481, 6.86], [9.463, 8.001, 11.902], [5.079, 8.765, 12.359], [4.79, 9.769, 13.59], [9.32, 2.311, 9.752], [3.076, 2.492, 6.098], [6.003, 5.71, 12.774], [0.364, 5.754, 10.205], [6.43, 4.784, 8.743], [0.142, 8.293, 10.782], [9.149, 4.119, 7.756], [7.534, 3.176, 16.696], [2.651, 0.53, 7.633], [2.63, 6.09, 11.431], [9.586, 7.378, 6.742], [9.504, 0.503, 5.317], [8.792, 3.213, 5.316], [6.974, 1.133, 5.127], [4.103, 2.321, 14.159], [6.045, 9.573, 6.472], [4.708, 2.982, 12.79], [5.433, 1.809, 7.014], [8.686, 4.574, 6.262], [10.043, 1.167, 12.086], [9.681, 0.205, 13.406], [1.441, 4.966, 11.125], [1.196, 0.878, 8.267], [6.23, 2.424, 12.659], [10.424, 8.464, 5.844], [8.667, 2.049, 20.062], [9.052, 7.15, 16.277], [2.003, 2.097, 20.152], [9.003, 6.191, 18.156], [10.597, 0.697, 21.965], [3.495, 3.57, 19.733], [5.375, 9.784, 19.738], [8.73, 4.604, 19.613], [5.283, 0.792, 18.292], [10.593, 3.66, 19.715], [10.709, 8.631, 19.707], [7.088, 8.701, 19.606], [7.097, 4.476, 23.353], [1.772, 4.639, 19.848], [5.348, 8.428, 23.718], [5.433, 4.666, 19.69], [5.348, 7.06, 22.248], [5.436, 2.045, 20.121], [3.593, 3.226, 21.768], [7.097, 5.944, 21.959], [10.6, 3.225, 21.771], [10.596, 4.474, 23.356], [3.595, 0.696, 21.962], [8.996, 0.745, 18.538], [5.344, 3.179, 23.718], [1.85, 8.425, 23.719], [7.205, -0.138, 18.112], [10.596, 5.944, 21.963], [3.483, 7.358, 18.082], [1.849, 3.178, 23.73], [1.846, 0.367, 23.78], [8.847, 0.371, 23.779], [8.904, 9.762, 19.904], [8.843, 5.623, 23.777], [7.104, 3.223, 21.77], [5.348, 0.369, 23.772], [3.494, 4.821, 18.086], [5.347, 1.81, 22.247], [7.104, 8.473, 21.764], [1.977, 0.899, 18.42], [1.846, 7.059, 22.245], [1.846, 5.621, 23.777], [8.848, 7.062, 22.245], [1.873, 5.978, 17.49], [7.954, 4.701, 17.049], [3.565, -0.354, 18.118], [10.808, 7.344, 18.132], [1.867, 7.435, 20.21], [10.597, 9.722, 23.351], [3.522, 8.691, 19.652], [5.082, 0.94, 16.268], [6.99, 7.184, 18.121], [3.599, 5.945, 21.963], [7.099, 9.725, 23.349], [10.599, 8.474, 21.764], [10.713, 2.117, 18.444], [7.017, 3.462, 19.773], [8.898, 7.271, 19.975], [1.846, 1.812, 22.254], [8.849, 1.814, 22.252], [3.596, 9.721, 23.349], [8.852, 3.179, 23.729], [8.461, 1.038, 14.085], [1.56, 7.122, 15.816], [3.596, 4.474, 23.354], [7.1, 0.696, 21.96], [10.574, 10.06, 17.911], [5.349, 5.622, 23.78], [8.85, 8.428, 23.721], [5.102, 6.162, 18.328], [3.596, 8.473, 21.762], [5.287, 7.349, 20.101], [4.144, 3.501, 16.242], [7.238, 5.331, 13.708], [0.407, -0.171, 14.396], [10.628, 4.806, 17.828], [1.785, 9.905, 19.833], [0.657, 5.632, 14.235], [10.552, 8.655, 16.125], [3.66, 2.253, 18.199], [7.076, 6.41, 15.636], [8.72, 2.073, 16.874], [9.768, 4.035, 14.729], [10.836, 2.956, 16.315], [6.469, 2.722, 17.886], [6.19, 0.912, 14.422], [4.776, 4.63, 13.049], [2.932, 0.373, 14.767], [8.26, 3.35, 13.391], [1.877, 1.374, 16.419], [2.029, 4.495, 15.956]]}, "run_times": ["melt and quench of 2 cells with the learned potential PET-MAD, 64 runs (163 atoms): 2,271 to 5,568 s each on 4 vCPUs (AMD EPYC, Intel Xeon).", "r²SCAN relaxation in VASP, 127 runs (163 atoms): 936 to 10,244 s each on 16 vCPUs (AMD EPYC, Intel Xeon).", "HSE06 single point in VASP, 4 runs (163 atoms): 1,462 to 2,427 s each on 16 vCPUs (AMD EPYC, Intel Xeon)."]}